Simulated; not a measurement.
{"formula": "CsMgPO4·6H2O", "space_group": "P6_3mc", "property": "effective masses", "method": {"name": "r²SCAN+rVV10 without spin–orbit coupling or phonons, as the bare bands' conductivity masses, averaged over each edge's carriers at 300 K", "program": "The DFT code and BoltzTraP2 26.3.1", "known_error": "We have no test on bands as narrow as its holes', whose masses depend strongly on the functional, and whose real carriers often hop as small polarons, while in our tests the electrons' masses of 12 semiconductors were 8% off HSE06's."}, "notes": ["A carrier's mass is the harmonic mean over directions.", "The distance to the next band is the least at one k-point, among the states within 0.1 eV of the edge.", "The remaining notes are on the crystal's structure and ground state.", "The gap in r²SCAN+rVV10 is typically 20 to 30% too narrow, by our tests."], "structure": {"cell": {"a": 6.8, "c": 12.026}, "sites": [["Cs", "2b", "1/3", "2/3", -0.0049], ["Mg", "2b", "1/3", "2/3", 0.3807], ["H", "6c", 0.116, 0.884, 0.4264], ["H", "6c", 0.1626, 0.8374, 0.5516], ["H", "12d", 0.0195, 0.393, 0.7439], ["P", "2a", 0, 0, 0.2219], ["O", "2a", 0, 0, 0.3503], ["O", "6c", 0.124, 0.876, 0.6805], ["O", "6c", 0.186, 0.814, 0.4722], ["O", "6c", 0.4801, 0.5199, 0.2838]], "relaxed_in": "r²SCAN+rVV10", "starting_structure": "a measured one from the Crystallography Open Database"}, "values": {"electron_mass_mₑ": 0.49, "electron_mass_within_layers_mₑ": 0.49, "electron_density_of_states_mass_mₑ": 0.48, "effective_density_of_conduction_states_at_300_K_per_cm3": 8.4e+18, "conduction_bottom_at": "Γ", "distance_to_the_next_conduction_band_eV": 0.94, "hole_mass_mₑ": 9.5, "hole_masses_by_direction_mₑ": {"in the ab plane": 11, "along c": 7.5}, "hole_density_of_states_mass_mₑ": 16, "effective_density_of_valence_states_at_300_K_per_cm3": 1.7e+21, "valence_top_at": "Γ", "distance_to_the_next_valence_band_eV": 0.0}, "ground_state": {"method": "r²SCAN+rVV10", "program": "dft", "energy_above_hull_meV_per_atom": 0, "magnetic_order": "none"}, "run_times": {"this_property": ["r²SCAN+rVV10 single point with band energies, 5 runs (50 atoms, 32 k-points): from 14 s (bands at 21 k-points) to 2.2 min (bands at 320 k-points) on 16 vCPUs (AMD EPYC), summing to 4.7 min.", "BoltzTraP2, band interpolation and Boltzmann transport (50 atoms, 8 bands, 135 irreducible k-points): 3 s on 4 vCPUs (AMD EPYC).", "Together these used 75 vCPU-minutes."]}}